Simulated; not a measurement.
{"what": "The passage of one K atom through monolayer 1H-MoTe₂ with one Te vacancy in the upper face.", "series": ["Metals through monolayer 1H-MoTe₂ with one Te vacancy in the upper face (the metal changes)", "K through openings in monolayer 1H-MoTe₂ (the opening changes)", "K through sheets with one chalcogen vacancy in the upper face (the sheet changes)"], "method": "Plane-wave PAW DFT in our DFT code, with a smooth cutoff about 450 eV, Gaussian smearing of 0.01 eV, a dipole correction and a search for lower electronic states at each minimum and top. Structures, and every value that names no other method, are from r²SCAN+rVV10 on Γ alone, at its own lattice constant. The values of HSE06+rVV10, rev-vdW-DF2, RPBE are single points at those structures, and not their own minima or saddles. HSE06's rVV10 has our DFT code's own fitted damping. RPBE has no dispersion. Each value under energies includes the change that r²SCAN+rVV10 gave on a Γ-centred 3×3 k-mesh. The periodic cell is neutral, with one guest, and the sheet free-standing, with no substrate, metal film or field. Energies are static, with no zero-point or thermal terms, and with collinear spin and no spin–orbit coupling.", "search": "The learned potential PET-MAD-S 1.6 proposed the structures: it dropped the atom on up to ten spots of each face (or of one, where they're alike) and put it at 16 random places in the sheet, all within 2.6 Å of the defect's middle, and relaxed 11 ways through, of which 2 had their minima relaxed in DFT. The minima and tops given here were then relaxed in r²SCAN+rVV10, with every atom free and the cell fixed, the tops by a climbing elastic band. The atom was also dropped into the widest channel in r²SCAN+rVV10 itself. The path is the lowest over all those hops, which may be joined through copies by symmetry. Hops that looked far lower than the highest weren't climbed. No path was tried on which the atom stays behind in place of one of the sheet's, so a lower route may exist.", "lab_check": "The barriers are unchecked, as we found no measured one for a metal's passage through a known opening. Against related measurements, mostly on supported sheets or bulk crystals, r²SCAN+rVV10 missed two of our marks. Taking a top under the free atom's energy plus 0.3 eV as passable, it gave 4 of 5 reported outcomes (3 of them inferred with DFT's help), but not the only one that was blocked, Au at bilayer silica. For K on graphene it gave a binding 46% (0.46 eV) stronger, and a height just over 7% lower, than those on graphite, against marks of 25% and 7%. It met our marks on 6 bond lengths in graphene's holes (1.2% off on average; 4 are EXAFS fits of N-doped carbon powders) and on adatoms' sites and magnetism (5 of 6 right, but not Co's site).", "known_errors": "The search can miss a lower path or minimum. A second one, with other random starts and twice the effort, moved 5 of 58 random cases' barriers by over 0.1 eV: one down by 0.4 eV (53%), and four up by 8 to 14%. Another learned potential led DFT to a barrier over 0.1 eV lower in 2 of 27 (by 4 to 5%), and to such a deeper minimum in 1 of 28 (by 7% of its binding). Cells about twice as large moved 10 barriers by 0.05 eV on average (1.5% of their mean, but 45% of the smallest), and their binding energies by up to 7%, though the cases that depend most on the k-mesh weren't among them. In 4 cases VASP, on the same structures, differed by up to 0.02 eV in the barrier (at most 8%) and up to 0.13 eV in the binding energy (29% of that one).", "definitions": "A minimum counts if the guest has pulled none of the sheet's atoms from its place and lies within 3.4 Å of the defect's axis, or else only where no other was found. A landing is the lowest such one that an atom dropped from that side relaxed into, which can lie within the sheet, or at which the proposed paths stopped at over 2.3 Å from the middle on that side, if the way from there has the same top. A barrier is the path's top over that landing, so it leaves out the energy to get away again afterwards. The binding energy is the free atom's and the empty sheet's, less that of the deepest minimum that counts, which needn't lie on the path. A height is over the sheet's middle plane, as that lies about the atom. The solid metal is bcc K.", "empty_sheet": {"cell": "Mo21Te41", "unstrained_lattice_constant_A": 3.54, "faces_are_alike": false, "widest_straight_channel_radius_to_the_nuclei_A": 1.93, "cell_moment_muB": {"r²SCAN+rVV10": 0.0, "HSE06+rVV10": 0.0, "rev-vdW-DF2": 0.0, "RPBE": 0.0}, "highest_filled_and_lowest_empty_level_from_the_upper_vacuum_eV": {"r²SCAN+rVV10": [-5.1, -4.12], "HSE06+rVV10": [-5.35, -3.97]}, "about": "This is the lowest form that was found from starts near the plain cut. One whose atoms have hopped to other sites could be lower.", "largest_move_as_the_opening_relaxed_A": 0.22}, "free_atom_moment_muB": {"r²SCAN+rVV10": 1.0, "HSE06+rVV10": 1.0, "rev-vdW-DF2": 1.0, "RPBE": 1.0}, "energies": {"barrier_from_above_eV": {"r²SCAN+rVV10": 5.58, "HSE06+rVV10": 5.27, "rev-vdW-DF2": 5.45, "RPBE": 5.56}, "barrier_from_below_eV": {"r²SCAN+rVV10": 5.01, "HSE06+rVV10": 4.73, "rev-vdW-DF2": 4.87, "RPBE": 5.04}, "binding_energy_eV": {"r²SCAN+rVV10": 2.67, "HSE06+rVV10": 2.85, "rev-vdW-DF2": 2.23, "RPBE": 1.86}, "top_over_the_free_atom_eV": {"r²SCAN+rVV10": 2.91, "HSE06+rVV10": 2.42, "rev-vdW-DF2": 3.22, "RPBE": 3.7}, "deepest_minimum_over_the_solid_metal_eV": {"r²SCAN+rVV10": -1.74}, "top_over_the_solid_metal_eV": {"r²SCAN+rVV10": 3.83}, "deepest_minimum_over_an_adatom_on_the_perfect_sheet_eV": {"r²SCAN+rVV10": -1.15, "HSE06+rVV10": -1.29, "rev-vdW-DF2": -1.03, "RPBE": -1.04}, "top_over_an_adatom_on_the_perfect_sheet_eV": {"r²SCAN+rVV10": 4.43, "HSE06+rVV10": 3.98, "rev-vdW-DF2": 4.43, "RPBE": 4.52}}, "agreement": {"barrier_from_above": "The 4 functionals span 0.31 eV (6% of r²SCAN+rVV10's value), and agree on the sign.", "binding_energy": "The 4 functionals span 0.99 eV (37% of r²SCAN+rVV10's value), and agree on the sign.", "top_over_the_free_atom": "The 4 functionals span 1.28 eV (44% of r²SCAN+rVV10's value), and agree on the sign."}, "rates": {"about": "log₁₀ of the passages a second of an atom at the upper landing, by Arrhenius's law with an assumed, and not calculated, attempt frequency of 10¹³ per second. It leaves out getting away on the far side, and the atom's leaving by easier ways.", "at_100_C": {"r²SCAN+rVV10": -62.4, "HSE06+rVV10": -58.2, "rev-vdW-DF2": -60.6, "RPBE": -62.1, "spread_in_decades": 4.2}, "at_400_C": {"r²SCAN+rVV10": -28.8, "HSE06+rVV10": -26.5, "rev-vdW-DF2": -27.8, "RPBE": -28.6, "spread_in_decades": 2.3}}, "landing_from_above": {"height_A": 3.3, "nearest_neighbours_A": {"Te": [3.67, 3.68, 3.72, 3.73, 3.73, 3.73], "Mo": [3.78, 3.82, 3.82]}, "guest_hirshfeld_moment_muB": 0.01, "guest_bader_charge_e": 0.84, "largest_move_of_a_sheet_atom_A": 0.13, "cell_moment_muB": {"r²SCAN+rVV10": 1.0, "HSE06+rVV10": 1.0, "rev-vdW-DF2": 1.0, "RPBE": 1.0}, "highest_filled_and_lowest_empty_level_from_the_upper_vacuum_eV": {"r²SCAN+rVV10": [-4.25, -3.58], "HSE06+rVV10": [-4.7, -3.5]}}, "landing_from_below": {"height_A": -4.49, "nearest_neighbours_A": {"Te": [3.41, 3.41, 3.43]}, "guest_hirshfeld_moment_muB": 0.0, "guest_bader_charge_e": 0.87, "largest_move_of_a_sheet_atom_A": 0.15, "cell_moment_muB": {"r²SCAN+rVV10": 1.0, "HSE06+rVV10": 1.0, "rev-vdW-DF2": 1.0, "RPBE": 1.0}, "highest_filled_and_lowest_empty_level_from_the_upper_vacuum_eV": {"r²SCAN+rVV10": [-4.74, -4.05], "HSE06+rVV10": [-5.21, -3.96]}}, "top_of_the_path": {"height_A": -1.71, "nearest_neighbours_A": {"Te": [2.84, 2.99, 3.0, 3.56], "Mo": [3.19, 3.38, 3.38]}, "guest_hirshfeld_moment_muB": 0.01, "guest_bader_charge_e": 0.69, "sheet_bonds_opened": ["Mo–Te from 2.68 to 5.98 Å"], "sheet_bonds_made": ["Mo–Mo from 3.66 to 2.60 Å", "Mo–Mo from 3.66 to 2.62 Å", "Mo–Te from 4.66 to 2.89 Å", "Mo–Te from 4.59 to 2.81 Å"], "largest_move_of_a_sheet_atom_A": 1.95, "cell_moment_muB": {"r²SCAN+rVV10": 1.0, "HSE06+rVV10": 1.0, "rev-vdW-DF2": 1.0, "RPBE": 1.0}, "highest_filled_and_lowest_empty_level_from_the_upper_vacuum_eV": {"r²SCAN+rVV10": [-4.75, -4.42], "HSE06+rVV10": [-5.02, -4.42]}, "energy_of_bending_the_sheet_alone_eV": 4.43}, "path": {"about": "From above to below, in r²SCAN+rVV10, without the finer mesh. Energies count from the landing from above, and the images' include the smearing's entropy.", "steps": [{"minimum_eV": 0.0, "height_A": 3.3, "nearest_neighbours_A": {"Te": [3.67, 3.68, 3.72, 3.73, 3.73, 3.73], "Mo": [3.78, 3.82, 3.82]}}, {"hop": "not climbed, as it looked far lower than the highest"}, {"minimum_eV": 0.56, "height_A": 3.18, "nearest_neighbours_A": {"Te": [3.44]}}, {"hop": "climbed", "top_eV": 5.46, "images_height_A": [3.18, 1.9, 1.12, -0.04, -1.71, -3.7, -4.4, -4.27, -4.49], "images_eV": [0.56, 1.14, 2.71, 4.09, 5.46, 3.35, 1.96, 1.49, 0.57], "images_cell_moment_muB": [1.0, 1.0, 1.0, 1.0, 1.0, 1.0, 1.0, 1.0, 1.0]}, {"minimum_eV": 0.57, "height_A": -4.49, "nearest_neighbours_A": {"Te": [3.41, 3.41, 3.43]}}], "crosses_this_far_from_the_axis_A": 1.1, "higher_paths_tops_eV": [6.1]}, "structures": {"about": "Cartesian positions in Å, from r²SCAN+rVV10, of the guest and of 24 of the sheet's atoms about its way.", "cell": [[15.928, 3.065, 0.0], [-10.619, 12.261, 0.0], [0.0, 0.0, 18.0]], "empty": ["Mo -1.62 0.94 -0.09", "Te 0.00 0.00 -2.02", "Mo -3.53 4.06 0.01", "Te -1.71 2.95 1.76", "Te -1.78 3.03 -1.82", "Mo 3.49 -2.02 -0.03", "Mo 1.62 0.93 -0.09", "Te 3.41 0.00 1.76", "Te 3.51 0.03 -1.82", "Mo 0.00 4.03 -0.03", "Te 1.71 2.94 1.76", "Te 1.78 3.02 -1.81", "Mo 5.28 1.02 0.01", "Mo 3.53 4.06 0.02", "Te 5.30 3.05 1.82", "Te 5.32 3.07 -1.76", "Mo -3.49 -2.02 -0.03", "Te -1.70 -2.95 1.76", "Te -1.73 -3.06 -1.82", "Te -3.40 0.01 1.76", "Te -3.51 0.03 -1.81", "Mo -0.01 -1.87 -0.09", "Te 1.69 -2.94 1.76", "Te 1.72 -3.06 -1.81"], "landing_from_above": ["K 0.00 0.04 3.17", "Mo -1.74 0.93 -0.11", "Te 0.00 0.03 -1.96", "Mo -3.54 4.07 0.01", "Te -1.73 2.96 1.74", "Te -1.78 3.06 -1.82", "Mo 3.52 -2.02 -0.03", "Mo 1.74 0.92 -0.11", "Te 3.46 -0.02 1.78", "Te 3.56 0.00 -1.85", "Mo 0.00 4.07 -0.02", "Te 1.73 2.95 1.74", "Te 1.78 3.05 -1.81", "Mo 5.29 1.01 0.01", "Mo 3.54 4.07 0.02", "Te 5.30 3.05 1.81", "Te 5.32 3.07 -1.77", "Mo -3.52 -2.02 -0.02", "Te -1.72 -2.95 1.77", "Te -1.74 -3.05 -1.81", "Te -3.45 -0.01 1.78", "Te -3.56 0.01 -1.85", "Mo 0.00 -1.89 -0.08", "Te 1.72 -2.95 1.76", "Te 1.74 -3.05 -1.81"], "landing_from_below": ["K 1.85 1.11 -4.57", "Mo -1.76 0.95 -0.12", "Te -0.02 0.01 -1.94", "Mo -3.53 4.08 0.00", "Te -1.73 2.95 1.74", "Te -1.79 3.07 -1.83", "Mo 3.51 -2.04 -0.03", "Mo 1.75 0.93 -0.13", "Te 3.44 -0.02 1.77", "Te 3.59 -0.01 -1.84", "Mo -0.02 4.08 -0.02", "Te 1.72 2.94 1.73", "Te 1.78 3.08 -1.79", "Mo 5.30 1.01 0.00", "Mo 3.54 4.08 0.01", "Te 5.30 3.05 1.81", "Te 5.32 3.07 -1.77", "Mo -3.51 -2.02 -0.03", "Te -1.71 -2.95 1.77", "Te -1.75 -3.06 -1.81", "Te -3.44 0.00 1.78", "Te -3.57 0.00 -1.85", "Mo 0.00 -1.92 -0.09", "Te 1.71 -2.95 1.77", "Te 1.74 -3.07 -1.82"], "top_of_the_path": ["K 1.06 0.67 -1.91", "Mo -1.97 0.53 -0.42", "Te -1.21 -0.66 -2.97", "Mo -3.49 3.95 -0.01", "Te -1.62 2.61 1.51", "Te -1.69 2.92 -1.87", "Mo 3.67 -2.08 -0.06", "Mo 3.30 1.92 -0.01", "Te 3.62 -0.05 1.78", "Te 3.96 -0.05 -1.84", "Mo 0.03 4.15 -0.04", "Te 1.78 3.18 1.81", "Te 1.97 3.53 -1.82", "Mo 5.65 0.81 0.10", "Mo 3.57 4.53 0.13", "Te 5.23 3.01 1.84", "Te 5.30 3.08 -1.60", "Mo -3.69 -2.14 -0.12", "Te -1.83 -2.96 1.67", "Te -2.06 -3.40 -1.96", "Te -3.51 -0.11 1.68", "Te -4.01 -0.09 -1.95", "Mo -0.53 -1.92 -0.43", "Te 1.46 -2.63 1.49", "Te 1.69 -2.90 -1.86"]}, "run_times": ["relaxation with r²SCAN+rVV10 in our DFT code (3 atoms): 9 s on 8 vCPUs (AMD EPYC).", "starting structures, relaxed by the learned potential PET-MAD-S 1.6 (62 atoms): 33 s on 4 vCPUs (AMD EPYC).", "r²SCAN+rVV10 relaxations in our DFT code, with searches for lower electronic states, 20 runs (62 to 63 atoms): 121 to 647 s each on 16 vCPUs (AMD EPYC, Intel Xeon).", "a search for resting places and paths, by the learned potential PET-MAD-S 1.6 (63 atoms): 1,025 s on 8 vCPUs (AMD EPYC).", "r²SCAN+rVV10 climbing elastic band in our DFT code, with a search for lower electronic states at its top, 2 runs (63 atoms): 2,179 to 2,311 s each on 16 vCPUs (AMD EPYC).", "single points in our DFT code, with searches for lower electronic states, by r²SCAN+rVV10, rev-vdW-DF2, RPBE, 5 runs (1 to 63 atoms): 61 to 2,211 s each on 16 vCPUs (AMD EPYC, Intel Xeon).", "HSE06+rVV10 single point in our DFT code, started from r²SCAN+rVV10's, with searches for lower electronic states, 3 runs (63 atoms): 52 to 94 s each on one H100.", "single points in our DFT code, with searches for lower electronic states, by r²SCAN+rVV10 (62 atoms): 356 s on 16 vCPUs (AMD EPYC).", "HSE06+rVV10 single point in our DFT code, started from r²SCAN+rVV10's, with searches for lower electronic states, 2 runs (1 to 62 atoms): 13 to 49 s each on one H200.", "r²SCAN+rVV10 relaxation of the solid metal in our DFT code (1 atoms): 17 s on 8 vCPUs (AMD EPYC)."]}